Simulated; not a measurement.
{"formula": "SrCoCuGe2", "space_group": "I-4m2", "property": "magnetocrystalline anisotropy and orbital moments", "method": {"name": "r²SCAN with spin–orbit coupling, in the projected form, by second variation, summed by tetrahedra", "program": "dft", "known_error": "On 20 ferromagnetic metals in our tests, given their measured structures and orders, it had the measured easy direction for 16 and the anisotropy constant within a factor of two for 10, but another order can reverse its sign. r²SCAN has no unique form for spins that can tilt. On 60 random magnets with small cells, in the DFT code but with smearing, older PAW data and coarser k-meshes, the spin–orbit part in its multicollinear form, which we trust less, differed from the projected form's by a median of 21%, and had the other sign for 6. In the projected form, second variation came within 10% of self-consistent runs for 56 of the 58 of those that had both."}, "notes": ["In the calculated order, spins are opposed in all of the Co–Co pairs at 4.17 Å and in none at 5.90 Å. The real crystal's pattern can be another.", "The anisotropy is for 0 K, and includes the dipolar energy. We haven't tested the orbital moments against measurements.", "The remaining notes are on the crystal's structure and ground state.", "r²SCAN puts the magnetic metals Cr, Fe and Co too low in energy beside many of their compounds, so one that has been made can seem unstable, most of all where that element is among its competing phases.", "r²SCAN can give a metal moments that are too large, or that the real one lacks, and can choose the wrong order."], "values": {"anisotropy_constant_MJ_per_m3": 0.16, "anisotropy_energy_meV_per_magnetic_atom": 0.09, "easy_axis": "[110]", "hard_axis": "c", "direction_is_clear_of_the_k_point_error": true, "orbital_moments_μB": {"spins along [110]": {"Co": 0.092}, "spins along [1 −1 0]": {"Co": 0.092}}}, "structure": {"cell": {"a": 4.175, "c": 10.446}, "sites": [["Sr", "2a", 0, 0, 0], ["Co", "2c", 0, 0.5, 0.25], ["Cu", "2d", 0, 0.5, 0.75], ["Ge", "4e", 0, 0, 0.367]], "relaxed_in": "r²SCAN", "starting_structure": "a calculated one from the Alexandria database"}, "ground_state": {"method": "r²SCAN", "program": "dft", "energy_above_hull_meV_per_atom": 40, "magnetic_order": "antiferromagnetic"}, "notes_on_the_results": {"notes": ["Spin–orbit coupling is added to the collinear state by second variation. In r²SCAN the spin moments within atomic spheres are Co ±1.66 μB.", "The easiest direction is [110]. Spins along [1 −1 0] cost 0.090 meV per magnetic atom more, and along c, the hardest, 0.226. The barrier between the first two is K = 0.159 MJ/m³, to within about 0.047 from the k-points and how they are summed. The order has less symmetry than the crystal, and this is for the domain whose spins are reversed by the shortest step along [1 −1 1] and kept by that along [111].", "In meV per magnetic atom, the energy along [1 −1 0] less that along [110] is made of +0.0355 from spin–orbit coupling in second variation with smearing, +0.0538 from removing the smearing and +0.0008 from the dipolar fields between the atoms (without a sample's shape). Half the change in each element's spin–orbit energy is Sr +0.0033, Co +0.0302, Cu +0.0064, Ge −0.0067. That splits what two elements cause together equally between them, and would add up to the first part if second order were exact. The shares leave out what removing the smearing adds, so they are at best a rough guide to which element causes the anisotropy.", "Orbital moments are means over a site's atoms, projected on orthogonalised (Löwdin) atomic orbitals, in second variation, and positive where parallel to the atom's spin.", "The dipolar part is summed over the spin density of the run without spin–orbit coupling. It leaves out each atom's field on itself, taking an atom to be all the points that lie nearest to it.", "In its projected form, r²SCAN sees the spin density only along the direction that is being tested, so a tilt of the spins away from that direction has no exchange field.", "The finest k-mesh has 2,048 points. The directions' energies are summed on it by tetrahedra, which have no smearing but converge more slowly with the k-mesh. The density, the spin and orbital moments and the elements' shares have a Gaussian smearing of 0.1 eV. The PAW data and the cutoff, of 561 eV, are the defaults of the DFT code."]}, "run_times": {"this_property": ["r²SCAN single point (10 atoms, 256 k-points, spin-polarised): 1.8 min on 4 vCPUs (Intel Xeon).", "NumPy and SciPy, dipolar sum over the spin density: 7 s on 4 vCPUs (Intel Xeon).", "r²SCAN single point with force-theorem magnetic anisotropy, continued from the converged state, 2 runs (10 atoms, 256 k-points, spin-polarised): 4.6 min and 18 min (2,048-point k-mesh for the non-self-consistent bands) on 4 vCPUs (Intel Xeon).", "Together these used 99 vCPU-minutes."]}}